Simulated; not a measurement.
{"property": "local vibrational modes of a defect", "host": "bulk 2H-MoS₂", "formula": "MoS2", "defect": "C on a site of S paired with a vacancy of S", "symbol": "C_S–v_S", "charge": "-2", "space_group_of_the_host": "P6_3/mmc", "series": ["Local modes of C on a site of S paired with another defect, in bulk 2H-MoS₂", "Local modes of C_S–v_S in bulk 2H-MoS₂, by charge", "Local modes of C_S–v_S(-2) across hosts"], "method": "Every value is calculated by DFT, and not measured, in the plane-wave PAW program VASP 6.6.1, and is in the meta-GGA r²SCAN unless it's under another method's name. The cell has 72 sites, on the measured lattice (Physical Review B 65, 0921051, 2002), with one mean-value k-point, a cutoff of 500 eV and the PAW files C_GW_new, Mo_sv_GW and S_GW. Its charge has a uniform background, and its forces no correction for that. Each run began with a rough one in PBEsol, from neutral atoms, whose mismatch in charge can set off a BRMIX warning there. The form and spin that it starts from were the lowest at this charge in HSE06, in a search of many sites, shapes and spins in our DFT code, on an earlier build, in which this charge is stable for some Fermi levels. That leaves out states whose carrier spreads into the host's bands. Such a search misses a lower form in about 4% of cases. r²SCAN relaxed that start, and moved the light atom (C#1) by ±0.02 Å along three axes. The other force constants began as the perfect supercell's in r²SCAN, with guessed springs for new bonds. Those that a local mode needs were then calculated, by further moves along it, until at least 95% of it lay along calculated moves. That analysis is by our own code. To compare methods, the screened hybrid HSE06 and the GGAs PBEsol and RPBE were each set to relax the defect in that cell, and to move it there along the highest of those modes, up to three (only the highest of a degenerate set), allowing for a small change in their shape. All keep that one lattice. Each method's own would change its values. There is no dispersion term, spin–orbit coupling, temperature or zero-point expansion of the lattice.", "lab_check": "For modes of heavier atoms, r²SCAN passed a check against 45 measured lines in semiconductors, with none in an oxide. It found no mode for one. Its harmonic values of the rest were 2.0% off on average and 9% at worst, and its changes between defects in one host were 8% off, with the right sign in 269 of the 270 that were over 3%. HSE06 was about 2% off, and PBEsol and RPBE 3 to 4% too low. Over both H and heavier atoms, 45 isotope shifts were 4.6% off. Most of the measured lines were read in abstracts, reviews and tables, and no mode in a gap of the host's bands was among them.", "known_error": "In 95 defects in oxides, nitrides and other crystals with wide gaps, a cell of about twice this size changed local modes by 0.5% on average and 2.6% at most, but for one that relaxed otherwise. A 2×2×2 k-mesh changed those of about 120 defects by 0.2% on average and 3% at most. Harder PAW files at 950 eV changed 115 defects' modes by 0.5% on average and 7% at most. Moving every atom changed three defects' by at most 0.2%. A mode near a band's edge can count as local in one cell and not in another, and one can be missed if it's weakly localised, above all in a gap, or if it lies mostly on a displaced neighbour. Under 1,000 cm⁻¹ HSE06's values, which come from its forces, are now and then rough. ", "definitions": "A local mode here lies outside the perfect crystal's phonon bands (over 1% above their top, or in a gap and 2.5% clear of them), and has at least 30% of its kinetic energy on the light atoms and their neighbours. The defect's other atoms may have modes of their own, which are given apart, and only where they were calculated and lie over 2% above the bands. The point group is that of the atoms within about 3 Å of the defect, to 0.05 Å. Modes that it makes degenerate are given as one, at their mean, since the cell's shape and its k-points can split them, and can lower the point group too. Wavenumbers are harmonic unless they're called anharmonic, and are for each element's commonest isotope. Whether a mode shows in infrared absorption or Raman scattering isn't calculated. A light atom's force constants and own wavenumbers are with every other atom held, along its three principal axes, and aren't lines of a spectrum. Its quartiles are those of the wavenumbers among which its kinetic energy along that axis is shared once all atoms move. Inside the host's bands these are rough, since they rest mostly on the perfect crystal's force constants, and are no sharp lines. A small v is a vacancy.", "notes": ["In the search this charge was stable over less than 0.15 eV of Fermi levels in HSE06 and not stable in r²SCAN, so it may not occur in equilibrium."], "structure_in_r²SCAN": {"shape": "One C lies 0.90 Å from a 3-fold site of S, with 3 Mo at 1.97 Å. A 3-fold site of S is empty, 2.21 Å from the C.", "point_group": "C3v", "atoms_Å": {"C#1": "0.000 0.000 0.000", "Mo#2": "1.614 0.932 0.625", "Mo#3": "-1.615 0.932 0.625", "Mo#4": "-0.001 -1.865 0.632"}, "largest_force_left_eV/Å": 0.002}, "electrons_in_r²SCAN": {"net_spin_μB": 2, "moments_in_the_atoms'_spheres_μB": {"C#1": -0.08, "Mo#2": 0.51, "Mo#3": 0.52, "Mo#4": 0.53}, "least_gap_within_one_spin_at_the_k_point_eV": 0.31, "energies_of_other_net_spins_above_it_unrelaxed_eV": {"0 μB, with every electron paired (opposed spins weren't tried, and may lie lower)": 0.4, "4 μB": 1.1}}, "top_of_the_host's_phonon_bands_in_r²SCAN": "476 cm⁻¹, from the force constants of a perfect cell of 120 sites. Those lack the long-range field of the longest longitudinal optical waves, which may lie higher, or in a gap. Without that field a gap among the optical bands can also close, and a mode in it then isn't listed.", "local_modes": [{"r²SCAN_wavenumber_cm⁻¹": 704, "degeneracy": 2, "split_in_this_cell_into_cm⁻¹": [708, 700], "lies": "48% above the host's phonon bands", "shares_of_its_kinetic_energy": {"C#1": 0.94, "Mo#2": 0.02, "Mo#3": 0.02}, "isotopes_in_r²SCAN": [{"change": "¹³C in place of ¹²C at C#1", "wavenumber_cm⁻¹": 678, "shift_cm⁻¹": -25.9}], "by_method_cm⁻¹": {"r²SCAN": 708, "HSE06": 701, "PBEsol": 702, "RPBE": 696, "r²SCAN on a shifted 2×2×2 k-mesh": 703}, "methods'_range_as_%_of_their_mean": 1.6}, {"r²SCAN_wavenumber_cm⁻¹": 515, "degeneracy": 1, "lies": "8% above the host's phonon bands", "shares_of_its_kinetic_energy": {"C#1": 0.67, "Mo#2": 0.07, "Mo#4": 0.07, "Mo#3": 0.07}, "moves_for_a_longest_of_1": {"C#1": "0.00 0.00 -1.00", "Mo#2": "0.08 0.04 0.08", "Mo#3": "-0.08 0.04 0.08", "Mo#4": "0.00 -0.09 0.08"}, "changes_of_bonds_with_those_moves": {"C#1–Mo#2": 0.43, "C#1–Mo#3": 0.43, "C#1–Mo#4": 0.43}, "direction_of_C#1's_move": "0° from the c axis", "isotopes_in_r²SCAN": [{"change": "¹³C in place of ¹²C at C#1", "wavenumber_cm⁻¹": 501, "shift_cm⁻¹": -13.1}], "by_method_cm⁻¹": {"r²SCAN": 515, "HSE06": 523, "PBEsol": 513, "RPBE": 518, "r²SCAN on a shifted 2×2×2 k-mesh": 516}, "methods'_range_as_%_of_their_mean": 1.9}], "light_atoms_in_r²SCAN": [{"atom": "C#1", "neighbours_Å": {"Mo#2": 1.965, "Mo#3": 1.967, "Mo#4": 1.969}, "principal_axes": [{"axis": "-0.98 -0.18 0.00", "force_constant_eV/Å²": 20.8, "own_wavenumber_cm⁻¹": 686, "quartiles_cm⁻¹": [710, 710, 710]}, {"axis": "-0.18 0.98 0.00", "force_constant_eV/Å²": 20.4, "own_wavenumber_cm⁻¹": 679, "quartiles_cm⁻¹": [700, 700, 700]}, {"axis": "0.00 0.00 1.00", "force_constant_eV/Å²": 9.22, "own_wavenumber_cm⁻¹": 457, "quartiles_cm⁻¹": [370, 510, 510]}]}], "bonds_by_method_Å": {"mean from C#1 to Mo#2, Mo#3 and Mo#4": {"r²SCAN": 1.967, "HSE06": 1.966, "PBEsol": 1.971, "RPBE": 1.975, "r²SCAN on a shifted 2×2×2 k-mesh": 1.967}}, "host_crystal": {"primitive_cell_Å": ["3.1690 0.0000 0.0000", "-1.5845 2.7444 0.0000", "0.0000 0.0000 12.3240"], "supercell_matrices": {"72 sites": [[2, 4, 0], [2, -2, 0], [-1, 0, -1]]}}, "run_times": ["r²SCAN relaxation, force constants and local modes, in VASP, in the small cell (71 atoms): 4,795 s on 16 vCPUs (Intel Xeon).", "HSE06 relaxation and displacements, in VASP, in the small cell (71 atoms): 10,142 s on 32 vCPUs (AMD EPYC).", "PBEsol relaxation and displacements, in VASP, in the small cell (71 atoms): 1,970 s on 16 vCPUs (Intel Xeon).", "RPBE relaxation and displacements, in VASP, in the small cell (71 atoms): 1,418 s on 16 vCPUs (AMD EPYC).", "r²SCAN relaxation and displacements, in VASP, in the small cell, on a 2×2×2 k-mesh (71 atoms): 3,352 s on 32 vCPUs (AMD EPYC).", "r²SCAN single point at another spin, in VASP, in the small cell, 2 runs (71 atoms): 282 to 299 s each on 16 vCPUs (AMD EPYC, Intel Xeon)."]}